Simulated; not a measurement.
{"material": "amorphous Zn₄₀Ga₃₀Sn₃₀ oxide", "nominal_atomic_percent": {"Ga": 12.24, "O": 59.18, "Sn": 12.24, "Zn": 16.33}, "how_its_cells_were_made": "The learned potential PET-MAD-S 1.6 cooled 6 melts of about 98 atoms (starting temperature 3000 to 3700 K) at 67 to 82 K/ps, with its pressure corrected to DFT's, to 45% of their starting temperature, and then to 300 K in a few ps. VASP, in r²SCAN+rVV10 without spin, then relaxed each glass's atoms and volume at 0 K. Springs kept the hot anions from pairing. So fast a quench leaves more disorder than a real glass has, and the composition may really crystallise or unmix.", "cell": "Number 5 of 6. One cell's values scatter about the glass's.", "atoms_in_the_cell": {"Ga": 12, "O": 58, "Sn": 12, "Zn": 16}, "structure": {"method": "A learned potential's quench, last relaxed in r²SCAN+rVV10 by our DFT code.", "cubic_cell_side_angstrom": 10.632, "positions_angstrom": {"Ga": [[9.81, 9.01, 4.63], [2.52, 5.81, 7.07], [10.1, 7.66, 7.49], [1.72, 9.06, 5.88], [3.37, 9.06, 3.19], [4.27, 7.55, 0.87], [7.1, 5.09, 3.12], [2.73, 4.97, 10.04], [2.18, 3.52, 5.49], [8.01, 0.78, 3.86], [0.33, 1.27, 5.29], [5.1, 0.07, 8.78]], "O": [[3.24, 6.28, 8.82], [9.82, 8.57, 2.87], [6.33, 4.94, 1.03], [8.28, 3.75, 2.51], [0.2, 7.94, 5.81], [5.82, 10.18, 5.89], [3.67, 2.14, 4.93], [1.23, 2.46, 4.04], [2.83, 3.54, 2.1], [5.68, 7.54, 10.35], [1.31, 2.19, 6.66], [7.79, 6.73, 2.84], [9.44, 1.07, 2.76], [7.66, 9.37, 0.85], [5.37, 4.58, 3.41], [5.39, 6.79, 5.42], [0.16, 3.08, 1.17], [3.66, 4.32, 6.93], [6.72, 2.97, 9.31], [4.14, 3.78, 10.0], [6.29, 5.36, 7.94], [9.59, 2.57, 4.97], [0.68, 7.97, 8.84], [8.92, 10.59, 5.27], [5.81, 2.32, 1.52], [4.07, 9.36, 8.07], [7.72, 5.01, 5.08], [6.9, 10.34, 8.73], [8.81, 6.41, 7.56], [8.09, 8.28, 5.5], [1.99, 0.78, 9.69], [4.48, 1.55, 7.77], [8.77, 4.65, 10.38], [10.1, 1.3, 8.98], [8.06, 1.43, 0.34], [6.87, 2.07, 4.45], [0.2, 9.7, 0.37], [1.2, 4.12, 9.5], [0.68, 6.28, 1.21], [7.44, 1.36, 6.93], [1.08, 4.86, 6.55], [4.91, 0.09, 10.6], [2.86, 8.54, 0.17], [8.95, 3.53, 7.62], [6.36, 8.03, 7.52], [2.82, 7.56, 6.61], [5.91, 3.39, 6.35], [1.49, 10.12, 7.4], [2.8, 5.05, 4.52], [3.44, 5.81, 1.05], [6.72, 10.38, 3.01], [3.41, 9.42, 5.0], [0.1, 5.03, 3.39], [0.78, 10.24, 4.71], [2.15, 7.67, 2.91], [9.23, 9.29, 7.99], [3.05, 0.05, 2.37], [4.89, 8.29, 2.42]], "Sn": [[4.67, 4.01, 1.56], [0.25, 10.08, 9.04], [1.98, 5.58, 2.75], [7.26, 6.6, 6.25], [7.68, 9.92, 6.81], [5.36, 1.52, 5.72], [5.16, 3.61, 8.24], [7.51, 3.37, 0.61], [10.14, 3.07, 3.02], [7.94, 3.15, 5.94], [4.67, 8.49, 6.3], [6.48, 0.45, 1.13]], "Zn": [[8.12, 4.96, 8.68], [2.62, 8.24, 8.84], [7.06, 8.72, 9.78], [0.72, 2.13, 10.3], [6.92, 8.38, 2.53], [9.44, 10.13, 1.58], [9.71, 6.61, 2.71], [8.18, 1.65, 8.82], [2.98, 10.54, 0.47], [1.11, 8.19, 1.17], [4.7, 4.91, 5.15], [5.25, 6.7, 8.76], [10.55, 4.82, 0.27], [2.49, 1.12, 7.8], [2.84, 1.78, 3.13], [0.22, 3.61, 7.73]]}}, "density": {"method": "The volume that VASP's r²SCAN+rVV10 gave after the learned potential's quench.", "known_error": "It was 4% from the measured density (root mean square) in 45 oxide glasses and dense films.", "g_per_cm3": 5.85}, "thermal_conductivity": {"method": "Calculated by the harmonic theory of Allen and Feldman, in r²SCAN+rVV10 without spin, by our plane-wave PAW DFT code. That relaxed the cell's atoms again at its volume, to 0.003 eV/Å, and found its force constants by perturbation theory, at 500 eV and Γ. They were interpolated to 4×4×4 wavevectors, with the long-ranged forces of the Born charges. A mode's diffusivity sums its couplings to the others by the heat flux, and we gave that sum's delta function a Gaussian's standard deviation of 1 meV, which is four spacings of the lower half of the modes. The modes have Bose–Einstein statistics, and the structure is frozen at every temperature. Anharmonicity, the long free paths of sound waves, any electrons' heat and a film's interfaces are left out.", "known_error": "It usually reads low, and it failed its check on films. For about 55 bulk oxide glasses at room temperature, it gave a median 0.8 of the measured value, and 0.65 to 1.1 for eight in ten. About a quarter of those were measured as diffusivities, which we multiplied by our own heat capacities. For 19 oxide and nitride films the median was 0.8 too, but that range was 0.5 to 1.6, and it predicted the changes between one laboratory's films no better than assuming none. In–Zn and In–Ga–Zn oxides read 0.45 to 0.75, and no oxide of Hf or Zr could be checked. Other temperatures are nearly unchecked, and the cold values can be much lower still, as Si₃N₄'s was at 100 K.", "cautions": ["Some of these results are doubtful; see the notes after them."], "at_300_k_w_per_m_k": 0.78, "along_x_y_and_z_at_300_k_w_per_m_k": [0.818, 0.783, 0.738], "by_temperature_w_per_m_k": {"100 K": 0.437, "150 K": 0.577, "200 K": 0.67, "250 K": 0.735, "300 K": 0.78, "400 K": 0.835, "500 K": 0.866, "600 K": 0.884}, "notes_on_the_results": {"cautions": ["In this cell, the Bragg reflections are near or over our limit for a glass, so there may be some crystalline order."]}}, "dielectric_response": {"method": "Perturbation theory in r²SCAN+rVV10 by our DFT code, on a shifted 2×2×2 mesh, with the ions' part from the harmonic modes at Γ. One soft mode can dominate that part in a cell.", "known_error": "These weren't themselves checked against measurements. In 356 oxide cells both constants were a median 2% above those of a method in VASP, whose static constant erred by about 25% against measured oxides. That one was 1.6 to 1.8 times too high for five of nine films with much La or Zr, and only 0.4 to 0.6 of the four highest measured constants, those of Nb₂O₅, SrTa₂O₆, LaLuO₃ and a bismuth borate.", "electronic_dielectric_constant": 4.01, "static_dielectric_constant": 13.6, "mean_born_charges_e": {"Ga": 2.94, "O": -2.03, "Sn": 3.96, "Zn": 2.17}}, "run_times": ["r²SCAN+rVV10 relaxation, perturbation theory with a field and Allen–Feldman sums in our DFT code (98 atoms): 584 s on 16 vCPUs (AMD EPYC)."]}